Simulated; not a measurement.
{"formula": "K2NaYF6", "space_group": "Fm-3m", "property": "orbital make-up of the electronic states", "method": {"name": "r²SCAN, with Löwdin's projections of the states", "program": "our DFT code", "known_error": "In our tests on 61 crystals, our DFT code and VASP agreed within 0.05 eV on a centre and 1 point on a share nine times in ten, but another choice of orbitals often changes a share by 10 to 60% of itself, and typically moves a centre by 0.1 eV, or by 0.3 for an early metal's d and 0.7 for a metal's p."}, "notes": ["Our DFT code projects the states on free atoms' orbitals, made orthogonal by Löwdin's method, and our own script averages over energy, so counts and shares are approximate.", "A shell's centre is the mean energy of the middle 80% of its filled states, over all its element's atoms, and its marks are the means around their 10% and 90% points. Its count includes its share of the bonds, so a formally empty shell has one too.", "What a shell has below the lowest energy that is counted, as in the 2s bands of N, O and F, is left out, so its count can be short.", "Energies are from the valence-band top, and states are counted down to −12 eV, or −17 for K 3p. A shell may have gaps between its marks, so its centre is a mean and needn't be a level. Weight in a distant band can pull a mark far out, and the centre too.", "The shares of the highest filled and the lowest empty state are means over any states that are degenerate with them. Those within 0.3 eV can differ, since a flatter band nearby can outweigh that state.", "The d shell of Y is wide enough to take in part of the neighbours' states, so its weight in the filled states can be too high.", "The remaining notes are on the crystal's structure and ground state.", "The gap of a halide in r²SCAN is typically 25 to 35% too narrow, by our tests."], "caution": "Some of these results are doubtful; see the notes after them.", "structure": {"cell": {"a": 8.727}, "sites": [["K", "8c", 0.25, 0.25, 0.25], ["Na", "4a", 0, 0, 0], ["Y", "4b", 0.5, 0.5, 0.5], ["F", "24e", 0.2536, 0, 0]], "relaxed_in": "r²SCAN", "starting_structure": "a calculated one from the Materials Project"}, "values": {"filled_shells": {"K 3p": {"electrons_per_atom": 6.0, "centre_eV": -10.0, "lower_mark_eV": -10.0, "upper_mark_eV": -10.0}, "Y 4d": {"electrons_per_atom": 1.1, "centre_eV": -1.38, "lower_mark_eV": -1.8, "upper_mark_eV": -1.0}, "F 2p": {"electrons_per_atom": 5.7, "centre_eV": -0.74, "lower_mark_eV": -1.5, "upper_mark_eV": -0.2}}, "shares_within_0.3_eV_of_the_valence_band_top_percent": {"F 2p": 99, "the rest": 1}, "shares_within_0.3_eV_of_the_conduction_band_bottom_percent": {"F 2p": 1, "the rest": 99}, "shares_of_the_highest_filled_state_percent": {"F 2p": 100}, "shares_of_the_lowest_empty_state_percent": {"the rest": 100}}, "ground_state": {"method": "r²SCAN", "program": "our DFT code", "energy_above_hull_meV_per_atom": 50, "magnetic_order": "none"}, "notes_on_the_results": {"notes": ["The highest energy at which K 3p holds most of the states is −9.96 eV, and the next band begins 7.95 eV above that.", "The rest of the states lies in shells that aren't named, such as most elements' outer s, or in no orbital, as between the atoms. At the conduction-band bottom it is so large that the named shells are a poor description. Most metals' empty p shells aren't projected on, so their neighbours' counts and shares take in part of that weight."]}, "run_times": {"this_property": ["Our DFT code, r²SCAN single point with density of states (10 atoms, 5×5×5 k-mesh, 11×11×11 k-mesh for the density of states): 5 s on 16 vCPUs (AMD EPYC)."]}}